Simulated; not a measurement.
{"formula": "Ca2FeNbO6", "space_group": "P2_1/c", "property": "Bader charges", "method": {"name": "r²SCAN+U (U = 2.5 eV on Fe), with Bader's analysis of the density", "program": "our DFT code", "known_error": "In our tests on over 100 crystals, our DFT code's and VASP's mean charges of an element differed by 0.01 e in the median, and by about 0.3 e at most, in perchlorates, where our DFT code's match a calculation with all the electrons."}, "notes": ["A Bader charge is not an oxidation state: in a salt it's usually smaller, and in an alloy it also counts how the atoms share the space.", "Our own script averages the atoms' charges, and gives any maximum of the density on a bond between two like atoms of a non-metal or metalloid to those atoms.", "The remaining notes are on the crystal's structure and ground state.", "In our tests on oxides, the gap in r²SCAN with a U missed measured ones by 0.5 eV on average, and was about as often too wide as too narrow.", "r²SCAN+U can choose the wrong magnetic order, or give one to a crystal that really has none."], "values": {"mean_charges_e": {"Ca": 1.61, "Fe": 1.95, "Nb": 2.84, "O": -1.33}, "mean_basin_volumes_Å3": {"Ca": 11.4, "Fe": 7.5, "Nb": 8.7, "O": 13.0}}, "structure": {"cell": {"a": 5.425, "b": 5.569, "c": 9.439, "beta": 124.91}, "sites": [["Ca", "4e", 0.237, 0.0495, 0.7486], ["Fe", "2a", 0, 0, 0], ["Nb", "2d", 0.5, 0, 0.5], ["O", "4e", 0.1605, 0.2025, 0.4544], ["O", "4e", 0.251, 0.7084, 0.4518], ["O", "4e", 0.3416, 0.0272, 0.2521]], "relaxed_in": "r²SCAN+U (U = 2.5 eV on Fe)", "starting_structure": "a calculated one from the Alexandria database"}, "ground_state": {"method": "r²SCAN+U", "program": "our DFT code", "energy_above_hull_meV_per_atom": 0, "magnetic_order": "antiferromagnetic"}, "run_times": {"this_property": ["Our DFT code, r²SCAN+U single point with Bader charges (40 atoms, 96 k-points, spin-polarised): 62 s on 16 vCPUs (AMD EPYC)."]}}